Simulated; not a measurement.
{"series": "2.09 guests per nm² at the asymmetric 52.2° boundary (3 -4 0)/(2 -11 10) (Σ75) of Cu (fcc)", "what_changes": "the guest", "about": "These values are gathered from the members' own records, and the series may have further members that aren't given here. A pair of members is compared in the methods that have both. The methods disagree on it if two put it in opposite orders, each by more than any stated margin, and it's otherwise too close to tell if one is within that margin. Signs are counted likewise. A percentage is null where the mean size is within the margin. Agreement between methods doesn't show that they're right.", "quantities": [{"quantity": "the added specific resistance at 300 K, in fΩ m²", "methods_and_checks": ["Plane-wave DFT, of one flat boundary in a small repeat, which r²SCAN relaxed from learned potentials' proposals. Clean, it has about 0.2 fΩ m² in r²SCAN. A resistance is from the Landauer transmission, and leaves out the perfect crystals' ballistic one. We found no usable measurement of what a known amount of an impurity adds to a boundary's resistance. On elemental metals' clean boundaries this method missed its lab check, as in earlier studies, since real polycrystals resisted up to several times as much. These energies haven't been compared with measurements."], "members": [{"member": "C", "note": "Atoms in the middle between the two boundaries lie up to 0.2 Å from the crystal's sites, so the junction is strained where it meets the perfect crystals, and a longer cell may give other values. In r²SCAN, PBEsol and LAK: a crystal's potential in the slab strays from its bulk's by over 0.15 eV somewhere, so the slab may be too short.", "r²SCAN": 0.113, "PBEsol": 0.111, "LAK": 0.113}, {"member": "Cl", "note": "The host has changed its form, which the added resistance includes. With the guests taken out again, r²SCAN relaxes it to 1.36 eV a repeat above the clean form, where it has 0.218 fΩ m² against the clean form's 0.196. ", "r²SCAN": 0.234, "PBEsol": 0.224, "LAK": 0.24}, {"member": "F", "note": "The added resistance includes any change of the host's own form, which wasn't told apart from the guests' effect. ", "r²SCAN": 0.14, "PBEsol": 0.134, "LAK": 0.141}, {"member": "H", "note": "The host has changed its form, which the added resistance includes. With the guests taken out again, r²SCAN relaxes it to 0.11 eV a repeat above the clean form, where it has 0.182 fΩ m² against the clean form's 0.196. Atoms in the middle between the two boundaries lie up to 0.2 Å from the crystal's sites, so the junction is strained where it meets the perfect crystals, and a longer cell may give other values. In r²SCAN, PBEsol and LAK: a crystal's potential in the slab strays from its bulk's by over 0.15 eV somewhere, so the slab may be too short.", "r²SCAN": 0.026, "PBEsol": 0.021, "LAK": 0.03}, {"member": "N", "r²SCAN": 0.212, "PBEsol": 0.207, "LAK": 0.215}, {"member": "O", "note": "The host has changed its form, which the added resistance includes. With the guests taken out again, r²SCAN relaxes it to 0.12 eV a repeat above the clean form, where it has 0.193 fΩ m² against the clean form's 0.196. ", "r²SCAN": 0.192, "PBEsol": 0.187, "LAK": 0.195}, {"member": "S", "note": "The host has changed its form, which the added resistance includes. With the guests taken out again, r²SCAN relaxes it to 0.30 eV a repeat above the clean form, where it has 0.2 fΩ m² against the clean form's 0.196. ", "r²SCAN": 0.223, "PBEsol": 0.21, "LAK": 0.232}], "agreement": {"margin": 0.003, "all methods": {"on_each_member's_sign": {"agree": 7, "disagree": 0}, "on_each_pair's_order": {"agree": 20, "disagree": 0, "too_close_to_tell": 1}}, "PBEsol against r²SCAN": {"on_each_member's_sign": {"agree": 7, "disagree": 0}, "on_each_pair's_order": {"agree": 20, "disagree": 0, "too_close_to_tell": 1}, "mean_difference": -0.00657, "mean_absolute_difference_as_percent_of_the_mean_size": 4.0, "mean_absolute_difference_in_changes_between_members_as_percent_of_their_mean_size": 4.8}, "LAK against r²SCAN": {"on_each_member's_sign": {"agree": 7, "disagree": 0}, "on_each_pair's_order": {"agree": 21, "disagree": 0}, "mean_difference": 0.00371, "mean_absolute_difference_as_percent_of_the_mean_size": 2.3, "mean_absolute_difference_in_changes_between_members_as_percent_of_their_mean_size": 4.1}}}, {"quantity": "the segregation energy from the bulk, in eV for each guest, which favours the boundary if negative", "methods_and_checks": ["Plane-wave DFT, of one flat boundary in a small repeat, which r²SCAN relaxed from learned potentials' proposals. Clean, it has about 0.2 fΩ m² in r²SCAN. A resistance is from the Landauer transmission, and leaves out the perfect crystals' ballistic one. We found no usable measurement of what a known amount of an impurity adds to a boundary's resistance. On elemental metals' clean boundaries this method missed its lab check, as in earlier studies, since real polycrystals resisted up to several times as much. These energies haven't been compared with measurements."], "members": [{"member": "C", "note": "Atoms in the middle between the two boundaries lie up to 0.2 Å from the crystal's sites, so the junction is strained where it meets the perfect crystals, and a longer cell may give other values. In r²SCAN, PBEsol and LAK: a crystal's potential in the slab strays from its bulk's by over 0.15 eV somewhere, so the slab may be too short.", "r²SCAN": -1.34, "PBEsol": -1.28, "RPBE": -1.16}, {"member": "Cl", "note": "The host has changed its form, which the added resistance includes. With the guests taken out again, r²SCAN relaxes it to 1.36 eV a repeat above the clean form, where it has 0.218 fΩ m² against the clean form's 0.196. ", "r²SCAN": -1.69, "PBEsol": -1.49, "RPBE": -1.45}, {"member": "F", "note": "The added resistance includes any change of the host's own form, which wasn't told apart from the guests' effect. ", "r²SCAN": -1.36, "PBEsol": -1.28, "RPBE": -1.13}, {"member": "H", "note": "The host has changed its form, which the added resistance includes. With the guests taken out again, r²SCAN relaxes it to 0.11 eV a repeat above the clean form, where it has 0.182 fΩ m² against the clean form's 0.196. Atoms in the middle between the two boundaries lie up to 0.2 Å from the crystal's sites, so the junction is strained where it meets the perfect crystals, and a longer cell may give other values. In r²SCAN, PBEsol and LAK: a crystal's potential in the slab strays from its bulk's by over 0.15 eV somewhere, so the slab may be too short.", "r²SCAN": -0.37, "PBEsol": -0.31, "RPBE": -0.3}, {"member": "N", "r²SCAN": -0.79, "PBEsol": -0.78, "RPBE": -0.58}, {"member": "O", "note": "The host has changed its form, which the added resistance includes. With the guests taken out again, r²SCAN relaxes it to 0.12 eV a repeat above the clean form, where it has 0.193 fΩ m² against the clean form's 0.196. ", "r²SCAN": -1.28, "PBEsol": -1.29, "RPBE": -1.09}, {"member": "S", "note": "The host has changed its form, which the added resistance includes. With the guests taken out again, r²SCAN relaxes it to 0.30 eV a repeat above the clean form, where it has 0.2 fΩ m² against the clean form's 0.196. ", "r²SCAN": -1.15, "PBEsol": -1.04, "RPBE": -0.96}], "agreement": {"margin": 0.1, "all methods": {"on_each_member's_sign": {"agree": 7, "disagree": 0}, "on_each_pair's_order": {"agree": 18, "disagree": 0, "too_close_to_tell": 3}}, "PBEsol against r²SCAN": {"on_each_member's_sign": {"agree": 7, "disagree": 0}, "on_each_pair's_order": {"agree": 18, "disagree": 0, "too_close_to_tell": 3}, "mean_difference": 0.0729, "mean_absolute_difference_as_percent_of_the_mean_size": 6.6, "mean_absolute_difference_in_changes_between_members_as_percent_of_their_mean_size": 16.1}, "RPBE against r²SCAN": {"on_each_member's_sign": {"agree": 7, "disagree": 0}, "on_each_pair's_order": {"agree": 18, "disagree": 0, "too_close_to_tell": 3}, "mean_difference": 0.187, "mean_absolute_difference_as_percent_of_the_mean_size": 16.4, "mean_absolute_difference_in_changes_between_members_as_percent_of_their_mean_size": 11.9}}}]}